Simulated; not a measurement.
{"material": "amorphous La₀.₆Ca₀.₄O₁.₃ on GaN", "family": "amorphous insulators on GaN and silicon carbide", "design": {"channel": "GaN", "host": "La", "guest": "Ca", "share": 0.4, "nitrogen": 0}, "what": "one periodic stack of amorphous La₀.₆Ca₀.₄O₁.₃ and GaN(0001), with two interfaces", "formula": "Ca17Ga120La26H18N120O65", "method": "Quenched from the melt with the learned potential PET-MAD, and partly relaxed in r²SCAN with the channel's inner planes held. The barriers use this stack's line-up, HSE06 edges for the channel, and dielectric-dependent PBE0 edges for the vibrating glass. The channel is two mirrored halves, whose backs are capped with hydrogen and face each other across a gap.", "check_against_measurements": {"summary": "Barriers for holes were compared with 18 photoemission values from three groups, mostly of simple oxides on GaN. A change of insulator within one group's values was 0.63 eV off, against 1.03 eV for predicting no change, but among the metal oxides alone it was hardly better than predicting no change. Barriers for electrons failed the same check (1.6 eV off, no better than no change), and oxynitrides, the interface's own dipole and the other properties are unchecked.", "properties": {"barrier for holes": {"bar": "missed, with an error in a change of 0.63 eV, where 0.5 was allowed and predicting no change gives 1.03", "least_change_taken_as_resolved": "0.65 eV"}}, "failed": {"barrier for electrons": "an error in a change of 1.63 eV, against a bar of 0.50 and 1.60 for predicting no change"}}, "known_limit": "Against 12 measured cases on GaN and SiC, ten of this method's conduction edges were within about 0.8 eV, as often high as low. MgO's was about 3 eV too low, and that of an oxide of Al and Ti 1.5 eV too high. So a change in the barrier for electrons between insulators was no better than predicting none.", "caveats": ["By our own rule, a cell is partly crystallised if its cations' strongest Bragg peak is over half a perfect crystal's. Glassy ones have 0.15 to 0.4 of it, and some lie between.", "The hybrid's gaps of these glasses can miss those of real films by about 2 eV either way. Silica's is 9.9 eV against a measured 8.9 (Afanas'ev and Stesmans, 2000), and MgO's barriers on GaN are 2.3 eV for holes and 0.1 for electrons, against a measured 1.2 and 2.8 (Supardan and colleagues, 2019)."], "against_photoemission": "This very pair wasn't compared. In the check's La₂O₃ on GaN, the barrier for holes is 0.97 eV below one group's measured value. This design may miss by another amount.", "quench_ps": 13.8, "partly_crystallised": false, "strongest_bragg_peak_of_the_cations": 0.267, "barriers_ev": {"electrons": 0.928, "holes": 0.901}, "r2scan_gap_at_one_k_point_ev": 1.92, "largest_force_left_ev_angstrom": 0.42, "structure_from_learned_potential": {"lattice_angstrom": [[9.567, 5.524, 0.0], [-9.567, 5.524, 0.0], [0.0, 0.0, 49.053]], "sites_fractional": [["Ga", 0.9977, 0.5016, 0.5721], ["Ga", 0.1664, 0.8346, 0.5606], ["Ga", 0.0074, 0.0065, 0.5728], ["Ga", 0.1696, 0.3392, 0.5766], ["Ga", 0.3294, 0.6753, 0.5716], ["Ga", 0.3376, 0.1701, 0.5731], ["Ga", 0.5052, 0.4977, 0.5725], ["Ga", 0.6624, 0.8261, 0.5734], ["Ga", 0.5033, 0.0001, 0.5637], ["Ga", 0.6691, 0.3325, 0.5735], ["Ga", 0.8391, 0.6721, 0.5737], ["Ga", 0.8317, 0.1565, 0.5742], ["N", 0.1628, 0.6652, 0.5566], ["N", 0.3361, 0.0019, 0.5576], ["N", 0.1732, 0.1753, 0.5599], ["N", 0.336, 0.5065, 0.5611], ["N", 0.501, 0.8329, 0.5578], ["N", 0.5031, 0.3309, 0.5588], ["N", 0.67, 0.6655, 0.5591], ["N", 0.8327, 0.9934, 0.5597], ["N", 0.6707, 0.1666, 0.5588], ["N", 0.8325, 0.502, 0.5593], ["N", 0.0013, 0.838, 0.5577], ["N", 0.9987, 0.3313, 0.5611], ["Ga", 0.1659, 0.663, 0.5171], ["Ga", 0.3349, 0.0034, 0.5167], ["Ga", 0.1675, 0.1688, 0.52], ["Ga", 0.3333, 0.4993, 0.5203], ["Ga", 0.5007, 0.8309, 0.5179], ["Ga", 0.501, 0.3337, 0.5194], ["Ga", 0.6669, 0.6661, 0.5196], ["Ga", 0.8328, 0.9991, 0.5198], ["Ga", 0.6706, 0.1701, 0.5184], ["Ga", 0.8331, 0.5007, 0.5196], ["Ga", 0.9956, 0.8335, 0.5178], ["Ga", 0.0005, 0.3324, 0.5204], ["N", 0.0, 0.5, 0.506], ["N", 0.1667, 0.8333, 0.506], ["N", 0.0, 0.0, 0.506], ["N", 0.1667, 0.3333, 0.506], ["N", 0.3333, 0.6667, 0.506], ["N", 0.3333, 0.1667, 0.506], ["N", 0.5, 0.5, 0.506], ["N", 0.6667, 0.8333, 0.506], ["N", 0.5, 0.0, 0.506], ["N", 0.6667, 0.3333, 0.506], ["N", 0.8333, 0.6667, 0.506], ["N", 0.8333, 0.1667, 0.506], ["Ga", 0.0, 0.5, 0.4661], ["Ga", 0.1667, 0.8333, 0.4661], ["Ga", 0.0, 0.0, 0.4661], ["Ga", 0.1667, 0.3333, 0.4661], ["Ga", 0.3333, 0.6667, 0.4661], ["Ga", 0.3333, 0.1667, 0.4661], ["Ga", 0.5, 0.5, 0.4661], ["Ga", 0.6667, 0.8333, 0.4661], ["Ga", 0.5, 0.0, 0.4661], ["Ga", 0.6667, 0.3333, 0.4661], ["Ga", 0.8333, 0.6667, 0.4661], ["Ga", 0.8333, 0.1667, 0.4661], ["N", 0.1667, 0.6667, 0.453], ["N", 0.3333, 1.0, 0.453], ["N", 0.1667, 0.1667, 0.453], ["N", 0.3333, 0.5, 0.453], ["N", 0.5, 0.8333, 0.453], ["N", 0.5, 0.3333, 0.453], ["N", 0.6667, 0.6667, 0.453], ["N", 0.8333, 1.0, 0.453], ["N", 0.6667, 0.1667, 0.453], ["N", 0.8333, 0.5, 0.453], ["N", 0.0, 0.8333, 0.453], ["N", 1.0, 0.3333, 0.453], ["Ga", 0.1667, 0.6667, 0.4131], ["Ga", 0.3333, 1.0, 0.4131], ["Ga", 0.1667, 0.1667, 0.4131], ["Ga", 0.3333, 0.5, 0.4131], ["Ga", 0.5, 0.8333, 0.4131], ["Ga", 0.5, 0.3333, 0.4131], ["Ga", 0.6667, 0.6667, 0.4131], ["Ga", 0.8333, 1.0, 0.4131], ["Ga", 0.6667, 0.1667, 0.4131], ["Ga", 0.8333, 0.5, 0.4131], ["Ga", 0.0, 0.8333, 0.4131], ["Ga", 1.0, 0.3333, 0.4131], ["N", 0.0, 0.5, 0.4001], ["N", 0.1667, 0.8333, 0.4001], ["N", 0.0, 0.0, 0.4001], ["N", 0.1667, 0.3333, 0.4001], ["N", 0.3333, 0.6667, 0.4001], ["N", 0.3333, 0.1667, 0.4001], ["N", 0.5, 0.5, 0.4001], ["N", 0.6667, 0.8333, 0.4001], ["N", 0.5, 0.0, 0.4001], ["N", 0.6667, 0.3333, 0.4001], ["N", 0.8333, 0.6667, 0.4001], ["N", 0.8333, 0.1667, 0.4001], ["Ga", 0.0, 0.5, 0.3602], ["Ga", 0.1667, 0.8333, 0.3602], ["Ga", 0.0, 0.0, 0.3602], ["Ga", 0.1667, 0.3333, 0.3602], ["Ga", 0.3333, 0.6667, 0.3602], ["Ga", 0.3333, 0.1667, 0.3602], ["Ga", 0.5, 0.5, 0.3602], ["Ga", 0.6667, 0.8333, 0.3602], ["Ga", 0.5, 0.0, 0.3602], ["Ga", 0.6667, 0.3333, 0.3602], ["Ga", 0.8333, 0.6667, 0.3602], ["Ga", 0.8333, 0.1667, 0.3602], ["N", 0.1667, 0.6667, 0.3472], ["N", 0.3333, 1.0, 0.3472], ["N", 0.1667, 0.1667, 0.3472], ["N", 0.3333, 0.5, 0.3472], ["N", 0.5, 0.8333, 0.3472], ["N", 0.5, 0.3333, 0.3472], ["N", 0.6667, 0.6667, 0.3472], ["N", 0.8333, 1.0, 0.3472], ["N", 0.6667, 0.1667, 0.3472], ["N", 0.8333, 0.5, 0.3472], ["N", 0.0, 0.8333, 0.3472], ["N", 1.0, 0.3333, 0.3472], ["H", 0.3333, 1.0, 0.3264], ["H", 0.1667, 0.1667, 0.3264], ["H", 0.3333, 0.5, 0.3264], ["H", 0.5, 0.8333, 0.3264], ["H", 0.6667, 0.6667, 0.3264], ["H", 0.6667, 0.1667, 0.3264], ["H", 0.8333, 0.5, 0.3264], ["H", 0.0, 0.8333, 0.3264], ["H", 1.0, 0.3333, 0.3264], ["Ga", 0.9942, 0.496, 0.0002], ["Ga", 0.1644, 0.8296, 0.0106], ["Ga", 0.0069, 0.0027, 0.9985], ["Ga", 0.1629, 0.3357, 0.999], ["Ga", 0.3288, 0.6701, 0.9961], ["Ga", 0.3404, 0.162, 0.0018], ["Ga", 0.4924, 0.4924, 0.9978], ["Ga", 0.6639, 0.8234, 0.9998], ["Ga", 0.5009, 0.994, 0.0092], ["Ga", 0.667, 0.3285, 0.9985], ["Ga", 0.832, 0.6634, 0.9972], ["Ga", 0.8271, 0.1539, 0.9985], ["N", 0.1642, 0.662, 0.014], ["N", 0.3337, 0.9944, 0.0161], ["N", 0.1728, 0.1693, 0.0123], ["N", 0.3302, 0.5038, 0.0115], ["N", 0.4984, 0.8262, 0.0135], ["N", 0.5022, 0.3314, 0.013], ["N", 0.6636, 0.6573, 0.0123], ["N", 0.8341, 0.9921, 0.0124], ["N", 0.6666, 0.1626, 0.0137], ["N", 0.8293, 0.4974, 0.0128], ["N", 0.998, 0.8325, 0.0131], ["N", 0.9917, 0.3261, 0.0124], ["Ga", 0.1669, 0.6626, 0.054], ["Ga", 0.334, 0.0018, 0.0561], ["Ga", 0.167, 0.1676, 0.0524], ["Ga", 0.3334, 0.5004, 0.0517], ["Ga", 0.4997, 0.829, 0.0538], ["Ga", 0.5016, 0.3349, 0.0526], ["Ga", 0.6661, 0.6643, 0.0521], ["Ga", 0.8333, 0.9992, 0.0523], ["Ga", 0.6699, 0.1697, 0.0538], ["Ga", 0.8327, 0.5002, 0.0523], ["Ga", 0.9956, 0.833, 0.0537], ["Ga", 0.9991, 0.332, 0.0524], ["N", 0.0, 0.5, 0.066], ["N", 0.1667, 0.8333, 0.066], ["N", 0.0, 0.0, 0.066], ["N", 0.1667, 0.3333, 0.066], ["N", 0.3333, 0.6667, 0.066], ["N", 0.3333, 0.1667, 0.066], ["N", 0.5, 0.5, 0.066], ["N", 0.6667, 0.8333, 0.066], ["N", 0.5, 0.0, 0.066], ["N", 0.6667, 0.3333, 0.066], ["N", 0.8333, 0.6667, 0.066], ["N", 0.8333, 0.1667, 0.066], ["Ga", 0.0, 0.5, 0.1059], ["Ga", 0.1667, 0.8333, 0.1059], ["Ga", 0.0, 0.0, 0.1059], ["Ga", 0.1667, 0.3333, 0.1059], ["Ga", 0.3333, 0.6667, 0.1059], ["Ga", 0.3333, 0.1667, 0.1059], ["Ga", 0.5, 0.5, 0.1059], ["Ga", 0.6667, 0.8333, 0.1059], ["Ga", 0.5, 0.0, 0.1059], ["Ga", 0.6667, 0.3333, 0.1059], ["Ga", 0.8333, 0.6667, 0.1059], ["Ga", 0.8333, 0.1667, 0.1059], ["N", 0.1667, 0.6667, 0.1189], ["N", 0.3333, 1.0, 0.1189], ["N", 0.1667, 0.1667, 0.1189], ["N", 0.3333, 0.5, 0.1189], ["N", 0.5, 0.8333, 0.1189], ["N", 0.5, 0.3333, 0.1189], ["N", 0.6667, 0.6667, 0.1189], ["N", 0.8333, 1.0, 0.1189], ["N", 0.6667, 0.1667, 0.1189], ["N", 0.8333, 0.5, 0.1189], ["N", 0.0, 0.8333, 0.1189], ["N", 1.0, 0.3333, 0.1189], ["Ga", 0.1667, 0.6667, 0.1588], ["Ga", 0.3333, 1.0, 0.1588], ["Ga", 0.1667, 0.1667, 0.1588], ["Ga", 0.3333, 0.5, 0.1588], ["Ga", 0.5, 0.8333, 0.1588], ["Ga", 0.5, 0.3333, 0.1588], ["Ga", 0.6667, 0.6667, 0.1588], ["Ga", 0.8333, 1.0, 0.1588], ["Ga", 0.6667, 0.1667, 0.1588], ["Ga", 0.8333, 0.5, 0.1588], ["Ga", 0.0, 0.8333, 0.1588], ["Ga", 1.0, 0.3333, 0.1588], ["N", 0.0, 0.5, 0.1719], ["N", 0.1667, 0.8333, 0.1719], ["N", 0.0, 0.0, 0.1719], ["N", 0.1667, 0.3333, 0.1719], ["N", 0.3333, 0.6667, 0.1719], ["N", 0.3333, 0.1667, 0.1719], ["N", 0.5, 0.5, 0.1719], ["N", 0.6667, 0.8333, 0.1719], ["N", 0.5, 0.0, 0.1719], ["N", 0.6667, 0.3333, 0.1719], ["N", 0.8333, 0.6667, 0.1719], ["N", 0.8333, 0.1667, 0.1719], ["Ga", 0.0, 0.5, 0.2118], ["Ga", 0.1667, 0.8333, 0.2118], ["Ga", 0.0, 0.0, 0.2118], ["Ga", 0.1667, 0.3333, 0.2118], ["Ga", 0.3333, 0.6667, 0.2118], ["Ga", 0.3333, 0.1667, 0.2118], ["Ga", 0.5, 0.5, 0.2118], ["Ga", 0.6667, 0.8333, 0.2118], ["Ga", 0.5, 0.0, 0.2118], ["Ga", 0.6667, 0.3333, 0.2118], ["Ga", 0.8333, 0.6667, 0.2118], ["Ga", 0.8333, 0.1667, 0.2118], ["N", 0.1667, 0.6667, 0.2248], ["N", 0.3333, 1.0, 0.2248], ["N", 0.1667, 0.1667, 0.2248], ["N", 0.3333, 0.5, 0.2248], ["N", 0.5, 0.8333, 0.2248], ["N", 0.5, 0.3333, 0.2248], ["N", 0.6667, 0.6667, 0.2248], ["N", 0.8333, 1.0, 0.2248], ["N", 0.6667, 0.1667, 0.2248], ["N", 0.8333, 0.5, 0.2248], ["N", 0.0, 0.8333, 0.2248], ["N", 1.0, 0.3333, 0.2248], ["H", 0.3333, 1.0, 0.2456], ["H", 0.1667, 0.1667, 0.2456], ["H", 0.3333, 0.5, 0.2456], ["H", 0.5, 0.8333, 0.2456], ["H", 0.6667, 0.6667, 0.2456], ["H", 0.6667, 0.1667, 0.2456], ["H", 0.8333, 0.5, 0.2456], ["H", 0.0, 0.8333, 0.2456], ["H", 1.0, 0.3333, 0.2456], ["O", 0.6446, 0.8008, 0.963], ["O", 0.8031, 0.1204, 0.9614], ["La", 0.9196, 0.9087, 0.8158], ["Ca", 0.1276, 0.0008, 0.7543], ["La", 0.4076, 0.5966, 0.6288], ["La", 0.8502, 0.5925, 0.691], ["O", 0.0748, 0.6661, 0.6694], ["O", 0.6285, 0.5728, 0.7204], ["Ca", 0.2412, 0.8965, 0.8126], ["Ca", 0.8003, 0.7011, 0.7535], ["La", 0.1414, 0.767, 0.6272], ["O", 0.8024, 0.3635, 0.8389], ["O", 0.1435, 0.3278, 0.9618], ["O", 0.6856, 0.1563, 0.7863], ["O", 0.6245, 0.7917, 0.6099], ["La", 0.4597, 0.3732, 0.881], ["O", 0.0228, 0.6537, 0.9023], ["O", 0.3133, 0.7191, 0.6072], ["O", 0.0305, 0.1427, 0.7904], ["La", 0.243, 0.5861, 0.8215], ["La", 0.7628, 0.9993, 0.7617], ["O", 0.304, 0.7611, 0.7859], ["O", 0.8704, 0.7017, 0.6106], ["Ca", 0.4279, 0.688, 0.7612], ["Ca", 0.9033, 0.5824, 0.816], ["Ca", 0.6991, 0.5124, 0.6307], ["O", 0.5093, 0.4815, 0.6096], ["O", 0.3593, 0.1195, 0.9662], ["O", 0.2559, 0.9171, 0.734], ["O", 0.7215, 0.5023, 0.7851], ["O", 0.0148, 0.5322, 0.609], ["O", 0.0594, 0.9917, 0.6678], ["La", 0.5574, 0.2088, 0.8191], ["La", 0.5062, 0.0979, 0.9365], ["Ca", 0.665, 0.4828, 0.9406], ["O", 0.7213, 0.6834, 0.6638], ["O", 0.6858, 0.7754, 0.7838], ["O", 0.9803, 0.7454, 0.723], ["La", 0.927, 0.3334, 0.6332], ["Ca", 0.974, 0.4648, 0.8738], ["O", 0.0081, 0.5209, 0.9636], ["O", 0.3303, 0.4722, 0.7891], ["O", 0.5627, 0.8834, 0.7371], ["O", 0.031, 0.0095, 0.6093], ["O", 0.9003, 0.9381, 0.738], ["La", 0.8326, 0.8942, 0.6354], ["La", 0.8251, 0.9472, 0.9373], ["O", 0.0222, 0.8036, 0.7865], ["O", 0.7513, 0.3611, 0.6658], ["La", 0.4531, 0.3264, 0.7125], ["O", 0.2396, 0.2613, 0.897], ["O", 0.4441, 0.9996, 0.8425], ["O", 0.1306, 0.0194, 0.8389], ["La", 0.1286, 0.3475, 0.7559], ["La", 0.1396, 0.8722, 0.8787], ["O", 0.5216, 0.2694, 0.9125], ["Ca", 0.2527, 0.2224, 0.8102], ["O", 0.5881, 0.2291, 0.728], ["O", 0.8568, 0.6787, 0.9602], ["O", 0.6823, 0.3178, 0.6102], ["La", 0.9932, 0.093, 0.6995], ["La", 0.0963, 0.7329, 0.9444], ["La", 0.4989, 0.1504, 0.6418], ["O", 0.9606, 0.9306, 0.8954], ["Ca", 0.7734, 0.3614, 0.7599], ["O", 0.4675, 0.4643, 0.9606], ["O", 0.2321, 0.5662, 0.7348], ["O", 0.0926, 0.3686, 0.8449], ["La", 0.1101, 0.6827, 0.7514], ["La", 0.7801, 0.2364, 0.7006], ["La", 0.5762, 0.5709, 0.8109], ["O", 0.2765, 0.939, 0.9157], ["O", 0.7887, 0.6941, 0.8386], ["O", 0.9016, 0.2048, 0.7371], ["Ca", 0.46, 0.0249, 0.7538], ["O", 0.8208, 0.129, 0.6112], ["O", 0.0334, 0.0135, 0.9614], ["O", 0.3248, 0.7177, 0.9604], ["O", 0.902, 0.4603, 0.722], ["O", 0.6667, 0.3022, 0.9619], ["O", 0.3495, 0.14, 0.6092], ["O", 0.7689, 0.9841, 0.6799], ["Ca", 0.1816, 0.8966, 0.69], ["O", 0.1774, 0.3561, 0.6144], ["O", 0.3532, 0.1053, 0.7891], ["O", 0.8166, 0.0275, 0.8407], ["Ca", 0.1683, 0.5374, 0.69], ["O", 0.3929, 0.6208, 0.6748], ["La", 0.902, 0.2519, 0.8154], ["Ca", 0.4733, 0.6545, 0.9368], ["Ca", 0.9539, 0.3262, 0.9432], ["O", 0.4742, 0.6808, 0.8402], ["O", 0.0099, 0.4578, 0.7866], ["Ca", 0.7509, 0.7479, 0.8816], ["La", 0.2449, 0.2161, 0.9429], ["O", 0.1167, 0.6876, 0.8422], ["O", 0.4055, 0.2531, 0.6694], ["O", 0.0093, 0.3091, 0.678], ["O", 0.3178, 0.9362, 0.653], ["O", 0.9427, 0.2739, 0.8993], ["O", 0.4605, 0.3457, 0.8334], ["Ca", 0.2021, 0.1729, 0.6354], ["La", 0.0258, 0.161, 0.8753], ["O", 0.2151, 0.2193, 0.7307], ["La", 0.6061, 0.7534, 0.696], ["La", 0.5794, 0.9037, 0.8567], ["O", 0.6431, 0.8693, 0.8996], ["O", 0.5894, 0.5704, 0.9051]]}, "structure_after_r2scan": {"lattice_angstrom": [[9.567, 5.524, 0.0], [-9.567, 5.524, 0.0], [0.0, 0.0, 49.053]], "sites_fractional": [["Ga", 0.9988, 0.502, 0.5727], ["Ga", 0.1675, 0.835, 0.5616], ["Ga", 0.0073, 0.0057, 0.5731], ["Ga", 0.171, 0.3413, 0.5766], ["Ga", 0.3299, 0.6766, 0.5722], ["Ga", 0.337, 0.1717, 0.573], ["Ga", 0.5045, 0.4992, 0.5725], ["Ga", 0.6623, 0.8268, 0.5731], ["Ga", 0.5038, 0.0005, 0.565], ["Ga", 0.6687, 0.3331, 0.5738], ["Ga", 0.8394, 0.6722, 0.574], ["Ga", 0.8348, 0.1588, 0.5744], ["N", 0.1628, 0.6653, 0.5569], ["N", 0.3368, 0.0031, 0.5579], ["N", 0.1722, 0.1753, 0.5598], ["N", 0.3367, 0.5083, 0.5607], ["N", 0.5006, 0.8337, 0.5577], ["N", 0.5033, 0.3321, 0.5588], ["N", 0.671, 0.6663, 0.559], ["N", 0.8333, 0.9944, 0.5597], ["N", 0.6714, 0.1673, 0.5592], ["N", 0.833, 0.5019, 0.5595], ["N", 0.0021, 0.8378, 0.5578], ["N", 0.0001, 0.3329, 0.5609], ["Ga", 0.1659, 0.6631, 0.5176], ["Ga", 0.3351, 0.0034, 0.5172], ["Ga", 0.1672, 0.1689, 0.5202], ["Ga", 0.3333, 0.4998, 0.5205], ["Ga", 0.5005, 0.8313, 0.5182], ["Ga", 0.5011, 0.334, 0.5196], ["Ga", 0.6671, 0.6662, 0.5197], ["Ga", 0.833, 0.9992, 0.52], ["Ga", 0.6704, 0.1699, 0.519], ["Ga", 0.8332, 0.5007, 0.52], ["Ga", 0.9961, 0.8336, 0.5181], ["Ga", 0.0008, 0.3328, 0.5207], ["N", 0.0, 0.5, 0.506], ["N", 0.1667, 0.8333, 0.506], ["N", 0.0, 0.0, 0.506], ["N", 0.1667, 0.3333, 0.506], ["N", 0.3333, 0.6667, 0.506], ["N", 0.3333, 0.1667, 0.506], ["N", 0.5, 0.5, 0.506], ["N", 0.6667, 0.8333, 0.506], ["N", 0.5, 0.0, 0.506], ["N", 0.6667, 0.3333, 0.506], ["N", 0.8333, 0.6667, 0.506], ["N", 0.8333, 0.1667, 0.506], ["Ga", 0.0, 0.5, 0.4661], ["Ga", 0.1667, 0.8333, 0.4661], ["Ga", 0.0, 0.0, 0.4661], ["Ga", 0.1667, 0.3333, 0.4661], ["Ga", 0.3333, 0.6667, 0.4661], ["Ga", 0.3333, 0.1667, 0.4661], ["Ga", 0.5, 0.5, 0.4661], ["Ga", 0.6667, 0.8333, 0.4661], ["Ga", 0.5, 0.0, 0.4661], ["Ga", 0.6667, 0.3333, 0.4661], ["Ga", 0.8333, 0.6667, 0.4661], ["Ga", 0.8333, 0.1667, 0.4661], ["N", 0.1667, 0.6667, 0.453], ["N", 0.3333, 1.0, 0.453], ["N", 0.1667, 0.1667, 0.453], ["N", 0.3333, 0.5, 0.453], ["N", 0.5, 0.8333, 0.453], ["N", 0.5, 0.3333, 0.453], ["N", 0.6667, 0.6667, 0.453], ["N", 0.8333, 1.0, 0.453], ["N", 0.6667, 0.1667, 0.453], ["N", 0.8333, 0.5, 0.453], ["N", 0.0, 0.8333, 0.453], ["N", 1.0, 0.3333, 0.453], ["Ga", 0.1667, 0.6667, 0.4131], ["Ga", 0.3333, 1.0, 0.4131], ["Ga", 0.1667, 0.1667, 0.4131], ["Ga", 0.3333, 0.5, 0.4131], ["Ga", 0.5, 0.8333, 0.4131], ["Ga", 0.5, 0.3333, 0.4131], ["Ga", 0.6667, 0.6667, 0.4131], ["Ga", 0.8333, 1.0, 0.4131], ["Ga", 0.6667, 0.1667, 0.4131], ["Ga", 0.8333, 0.5, 0.4131], ["Ga", 0.0, 0.8333, 0.4131], ["Ga", 1.0, 0.3333, 0.4131], ["N", 0.0, 0.5, 0.4001], ["N", 0.1667, 0.8333, 0.4001], ["N", 0.0, 0.0, 0.4001], ["N", 0.1667, 0.3333, 0.4001], ["N", 0.3333, 0.6667, 0.4001], ["N", 0.3333, 0.1667, 0.4001], ["N", 0.5, 0.5, 0.4001], ["N", 0.6667, 0.8333, 0.4001], ["N", 0.5, 0.0, 0.4001], ["N", 0.6667, 0.3333, 0.4001], ["N", 0.8333, 0.6667, 0.4001], ["N", 0.8333, 0.1667, 0.4001], ["Ga", 0.0, 0.5, 0.3602], ["Ga", 0.1667, 0.8333, 0.3602], ["Ga", 0.0, 0.0, 0.3602], ["Ga", 0.1667, 0.3333, 0.3602], ["Ga", 0.3333, 0.6667, 0.3602], ["Ga", 0.3333, 0.1667, 0.3602], ["Ga", 0.5, 0.5, 0.3602], ["Ga", 0.6667, 0.8333, 0.3602], ["Ga", 0.5, 0.0, 0.3602], ["Ga", 0.6667, 0.3333, 0.3602], ["Ga", 0.8333, 0.6667, 0.3602], ["Ga", 0.8333, 0.1667, 0.3602], ["N", 0.1667, 0.6667, 0.3472], ["N", 0.3333, 1.0, 0.3472], ["N", 0.1667, 0.1667, 0.3472], ["N", 0.3333, 0.5, 0.3472], ["N", 0.5, 0.8333, 0.3472], ["N", 0.5, 0.3333, 0.3472], ["N", 0.6667, 0.6667, 0.3472], ["N", 0.8333, 1.0, 0.3472], ["N", 0.6667, 0.1667, 0.3472], ["N", 0.8333, 0.5, 0.3472], ["N", 0.0, 0.8333, 0.3472], ["N", 1.0, 0.3333, 0.3472], ["H", 0.3333, 1.0, 0.3264], ["H", 0.1667, 0.1667, 0.3264], ["H", 0.3333, 0.5, 0.3264], ["H", 0.5, 0.8333, 0.3264], ["H", 0.6667, 0.6667, 0.3264], ["H", 0.6667, 0.1667, 0.3264], ["H", 0.8333, 0.5, 0.3264], ["H", 0.0, 0.8333, 0.3264], ["H", 1.0, 0.3333, 0.3264], ["Ga", 0.9992, 0.5065, 0.9991], ["Ga", 0.1675, 0.8306, 0.0089], ["Ga", 0.0043, 0.9974, 0.9981], ["Ga", 0.1638, 0.3308, 0.9971], ["Ga", 0.3323, 0.672, 0.9968], ["Ga", 0.3386, 0.1676, 0.0004], ["Ga", 0.4934, 0.499, 0.9982], ["Ga", 0.6673, 0.8293, 0.0004], ["Ga", 0.5005, 0.9934, 0.0074], ["Ga", 0.6642, 0.3289, 0.9981], ["Ga", 0.8252, 0.6596, 0.9983], ["Ga", 0.8307, 0.1624, 0.9988], ["N", 0.1675, 0.6645, 0.0145], ["N", 0.335, 0.9987, 0.0148], ["N", 0.1689, 0.165, 0.0121], ["N", 0.3267, 0.5006, 0.0115], ["N", 0.5013, 0.8288, 0.0144], ["N", 0.5008, 0.3346, 0.0128], ["N", 0.6638, 0.6624, 0.0132], ["N", 0.8377, 0.9988, 0.0124], ["N", 0.6655, 0.164, 0.0134], ["N", 0.8289, 0.4963, 0.0127], ["N", 0.9974, 0.8284, 0.0129], ["N", 0.9969, 0.3339, 0.0113], ["Ga", 0.167, 0.6632, 0.0538], ["Ga", 0.334, 0.0019, 0.055], ["Ga", 0.1664, 0.1673, 0.052], ["Ga", 0.332, 0.4995, 0.0514], ["Ga", 0.4999, 0.8301, 0.0538], ["Ga", 0.5012, 0.335, 0.0522], ["Ga", 0.6656, 0.665, 0.0524], ["Ga", 0.8339, 0.0001, 0.0521], ["Ga", 0.6691, 0.1691, 0.0533], ["Ga", 0.8328, 0.4996, 0.0521], ["Ga", 0.9965, 0.8326, 0.0533], ["Ga", 0.0003, 0.3337, 0.0515], ["N", 0.0, 0.5, 0.066], ["N", 0.1667, 0.8333, 0.066], ["N", 0.0, 0.0, 0.066], ["N", 0.1667, 0.3333, 0.066], ["N", 0.3333, 0.6667, 0.066], ["N", 0.3333, 0.1667, 0.066], ["N", 0.5, 0.5, 0.066], ["N", 0.6667, 0.8333, 0.066], ["N", 0.5, 0.0, 0.066], ["N", 0.6667, 0.3333, 0.066], ["N", 0.8333, 0.6667, 0.066], ["N", 0.8333, 0.1667, 0.066], ["Ga", 0.0, 0.5, 0.1059], ["Ga", 0.1667, 0.8333, 0.1059], ["Ga", 0.0, 0.0, 0.1059], ["Ga", 0.1667, 0.3333, 0.1059], ["Ga", 0.3333, 0.6667, 0.1059], ["Ga", 0.3333, 0.1667, 0.1059], ["Ga", 0.5, 0.5, 0.1059], ["Ga", 0.6667, 0.8333, 0.1059], ["Ga", 0.5, 0.0, 0.1059], ["Ga", 0.6667, 0.3333, 0.1059], ["Ga", 0.8333, 0.6667, 0.1059], ["Ga", 0.8333, 0.1667, 0.1059], ["N", 0.1667, 0.6667, 0.1189], ["N", 0.3333, 1.0, 0.1189], ["N", 0.1667, 0.1667, 0.1189], ["N", 0.3333, 0.5, 0.1189], ["N", 0.5, 0.8333, 0.1189], ["N", 0.5, 0.3333, 0.1189], ["N", 0.6667, 0.6667, 0.1189], ["N", 0.8333, 1.0, 0.1189], ["N", 0.6667, 0.1667, 0.1189], ["N", 0.8333, 0.5, 0.1189], ["N", 0.0, 0.8333, 0.1189], ["N", 1.0, 0.3333, 0.1189], ["Ga", 0.1667, 0.6667, 0.1588], ["Ga", 0.3333, 1.0, 0.1588], ["Ga", 0.1667, 0.1667, 0.1588], ["Ga", 0.3333, 0.5, 0.1588], ["Ga", 0.5, 0.8333, 0.1588], ["Ga", 0.5, 0.3333, 0.1588], ["Ga", 0.6667, 0.6667, 0.1588], ["Ga", 0.8333, 1.0, 0.1588], ["Ga", 0.6667, 0.1667, 0.1588], ["Ga", 0.8333, 0.5, 0.1588], ["Ga", 0.0, 0.8333, 0.1588], ["Ga", 1.0, 0.3333, 0.1588], ["N", 0.0, 0.5, 0.1719], ["N", 0.1667, 0.8333, 0.1719], ["N", 0.0, 0.0, 0.1719], ["N", 0.1667, 0.3333, 0.1719], ["N", 0.3333, 0.6667, 0.1719], ["N", 0.3333, 0.1667, 0.1719], ["N", 0.5, 0.5, 0.1719], ["N", 0.6667, 0.8333, 0.1719], ["N", 0.5, 0.0, 0.1719], ["N", 0.6667, 0.3333, 0.1719], ["N", 0.8333, 0.6667, 0.1719], ["N", 0.8333, 0.1667, 0.1719], ["Ga", 0.0, 0.5, 0.2118], ["Ga", 0.1667, 0.8333, 0.2118], ["Ga", 0.0, 0.0, 0.2118], ["Ga", 0.1667, 0.3333, 0.2118], ["Ga", 0.3333, 0.6667, 0.2118], ["Ga", 0.3333, 0.1667, 0.2118], ["Ga", 0.5, 0.5, 0.2118], ["Ga", 0.6667, 0.8333, 0.2118], ["Ga", 0.5, 0.0, 0.2118], ["Ga", 0.6667, 0.3333, 0.2118], ["Ga", 0.8333, 0.6667, 0.2118], ["Ga", 0.8333, 0.1667, 0.2118], ["N", 0.1667, 0.6667, 0.2248], ["N", 0.3333, 1.0, 0.2248], ["N", 0.1667, 0.1667, 0.2248], ["N", 0.3333, 0.5, 0.2248], ["N", 0.5, 0.8333, 0.2248], ["N", 0.5, 0.3333, 0.2248], ["N", 0.6667, 0.6667, 0.2248], ["N", 0.8333, 1.0, 0.2248], ["N", 0.6667, 0.1667, 0.2248], ["N", 0.8333, 0.5, 0.2248], ["N", 0.0, 0.8333, 0.2248], ["N", 1.0, 0.3333, 0.2248], ["H", 0.3333, 1.0, 0.2456], ["H", 0.1667, 0.1667, 0.2456], ["H", 0.3333, 0.5, 0.2456], ["H", 0.5, 0.8333, 0.2456], ["H", 0.6667, 0.6667, 0.2456], ["H", 0.6667, 0.1667, 0.2456], ["H", 0.8333, 0.5, 0.2456], ["H", 0.0, 0.8333, 0.2456], ["H", 1.0, 0.3333, 0.2456], ["O", 0.6591, 0.8238, 0.9636], ["O", 0.8126, 0.1483, 0.9617], ["La", 0.9052, 0.9278, 0.8168], ["Ca", 0.0921, 0.9989, 0.7516], ["La", 0.406, 0.5976, 0.6298], ["La", 0.8344, 0.6175, 0.6922], ["O", 0.0605, 0.6814, 0.6703], ["O", 0.6124, 0.5931, 0.7204], ["Ca", 0.2195, 0.9065, 0.8107], ["Ca", 0.7789, 0.7184, 0.7544], ["La", 0.132, 0.7702, 0.6279], ["O", 0.7836, 0.3831, 0.8393], ["O", 0.1354, 0.2981, 0.9604], ["O", 0.6641, 0.1749, 0.7889], ["O", 0.6217, 0.7952, 0.6092], ["La", 0.4456, 0.4177, 0.8815], ["O", 0.9789, 0.689, 0.8985], ["O", 0.3129, 0.7223, 0.6075], ["O", 0.0167, 0.16, 0.7914], ["La", 0.2278, 0.6018, 0.8221], ["La", 0.7406, 0.0156, 0.7629], ["O", 0.2861, 0.7743, 0.7858], ["O", 0.8719, 0.7001, 0.6107], ["Ca", 0.4107, 0.7025, 0.7612], ["Ca", 0.89, 0.6029, 0.8164], ["Ca", 0.695, 0.5197, 0.6315], ["O", 0.5091, 0.4845, 0.6092], ["O", 0.352, 0.1293, 0.9647], ["O", 0.2404, 0.9326, 0.735], ["O", 0.7102, 0.5332, 0.7858], ["O", 0.0137, 0.5307, 0.6096], ["O", 0.0446, 0.0089, 0.6688], ["La", 0.5361, 0.2086, 0.8249], ["La", 0.5006, 0.1135, 0.9343], ["Ca", 0.6435, 0.4812, 0.9401], ["O", 0.7029, 0.6939, 0.6631], ["O", 0.6696, 0.7949, 0.7857], ["O", 0.9673, 0.774, 0.7236], ["La", 0.8999, 0.3353, 0.6346], ["Ca", 0.9527, 0.4872, 0.8731], ["O", 0.0187, 0.5494, 0.9628], ["O", 0.3191, 0.4914, 0.7897], ["O", 0.5458, 0.901, 0.7373], ["O", 0.0283, 0.0045, 0.6094], ["O", 0.8671, 0.9499, 0.7369], ["La", 0.8249, 0.9072, 0.6359], ["La", 0.8157, 0.9775, 0.9359], ["O", 0.0064, 0.8213, 0.7864], ["O", 0.735, 0.3799, 0.6665], ["La", 0.4346, 0.3451, 0.7126], ["O", 0.2254, 0.2987, 0.8967], ["O", 0.4145, 0.9927, 0.8492], ["O", 0.1227, 0.0324, 0.8383], ["La", 0.1156, 0.36, 0.7569], ["La", 0.1667, 0.9062, 0.8747], ["O", 0.4828, 0.2771, 0.9116], ["Ca", 0.2447, 0.2344, 0.8101], ["O", 0.5658, 0.2484, 0.7294], ["O", 0.8291, 0.6634, 0.9612], ["O", 0.6803, 0.3197, 0.6107], ["La", 0.9708, 0.1106, 0.6993], ["La", 0.048, 0.7567, 0.9427], ["La", 0.4862, 0.1623, 0.6435], ["O", 0.9831, 0.9845, 0.8995], ["Ca", 0.7403, 0.3779, 0.7626], ["O", 0.4792, 0.498, 0.9616], ["O", 0.2135, 0.5783, 0.7348], ["O", 0.071, 0.3918, 0.8455], ["La", 0.0883, 0.6914, 0.7516], ["La", 0.7654, 0.2651, 0.7033], ["La", 0.5637, 0.5886, 0.8126], ["O", 0.2509, 0.9622, 0.918], ["O", 0.7812, 0.7168, 0.8411], ["O", 0.8847, 0.2236, 0.7386], ["Ca", 0.4415, 0.0434, 0.7553], ["O", 0.8284, 0.1341, 0.6113], ["O", 0.0152, 0.9746, 0.9608], ["O", 0.3447, 0.7348, 0.9625], ["O", 0.8739, 0.4814, 0.7249], ["O", 0.6538, 0.3032, 0.9613], ["O", 0.3454, 0.1442, 0.609], ["O", 0.7531, 0.9955, 0.6773], ["Ca", 0.169, 0.9138, 0.6907], ["O", 0.186, 0.3616, 0.6139], ["O", 0.3525, 0.1216, 0.7923], ["O", 0.8022, 0.0491, 0.8418], ["Ca", 0.159, 0.5532, 0.6898], ["O", 0.38, 0.6296, 0.6751], ["La", 0.8846, 0.2728, 0.8153], ["Ca", 0.486, 0.6816, 0.9375], ["Ca", 0.978, 0.3528, 0.9437], ["O", 0.4504, 0.6803, 0.844], ["O", 0.9956, 0.4813, 0.7877], ["Ca", 0.8088, 0.7524, 0.8869], ["La", 0.2068, 0.1625, 0.9352], ["O", 0.1041, 0.7072, 0.8428], ["O", 0.3907, 0.2672, 0.6693], ["O", 0.9893, 0.327, 0.679], ["O", 0.3048, 0.9475, 0.654], ["O", 0.9279, 0.3033, 0.9], ["O", 0.4469, 0.3591, 0.8351], ["Ca", 0.1933, 0.1764, 0.6355], ["La", 0.0118, 0.1941, 0.8751], ["O", 0.1943, 0.2315, 0.73], ["La", 0.5923, 0.7752, 0.6966], ["La", 0.5699, 0.9034, 0.8605], ["O", 0.6255, 0.8984, 0.9048], ["O", 0.6056, 0.6006, 0.9057]]}, "definitions": "The barrier for holes is the channel's valence edge less the insulator's, and that for electrons is the insulator's conduction edge less the channel's. By our own rule, the glass's valence edge passes over one filled level for every 20 anions, which in oxides usually puts it 0.2 to 0.7 eV under the highest, and with nitrogen can put it further. Its conduction edge passes over up to as many empty levels that are spread over fewer than ten atoms.", "run_times": ["r²SCAN and HSE06 on the channel's crystal (4 atoms): 11 s on 16 vCPUs (Intel Xeon).", "melt, quench and vibrations of the glass with PET-MAD, 6 runs (99 atoms): 762 to 4,415 s each on 4 vCPUs (AMD EPYC, Intel Xeon).", "r²SCAN relaxation of the glass in the DFT code, 6 runs (99 atoms): 246 to 858 s each on 16 vCPUs (AMD EPYC, Intel Xeon).", "levels of the glass in the DFT code, once with HSE06 and twice with dielectric-dependent PBE0, 6 runs (99 atoms): 327 to 1,084 s each on 16 vCPUs (AMD EPYC, Intel Xeon).", "melt and quench of the insulator on the channel with PET-MAD, 10 runs (276 atoms): 715 to 1,442 s each on 16 vCPUs (AMD EPYC, Intel Xeon).", "r²SCAN relaxation of the stack in the DFT code, 10 runs (366 atoms): 566 to 914 s each on 16 vCPUs (AMD EPYC, Intel Xeon)."]}